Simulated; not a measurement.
{"material": "ErSi on O-terminated diamond(001)", "family": "contacts to diamond", "design": {"semiconductor": "diamond", "face": "(001)", "contact": "ErSi", "termination": "O"}, "name": "ErSi on O-terminated diamond(001)", "semiconductor": "diamond", "semiconductor_face": "(001)", "contact": "ErSi", "contact_structure": "CrB type", "contact_space_group": "Cmcm", "spin": "none, so any magnetic order is left out", "terminating_element": "O", "segregated_element": null, "method": "Periodic cells of alternating semiconductor and contact, each with two interfaces and its own orientation of the contact, which takes the strain. The learned potential PET-MAD chose each cell's endings and arrangement. Our DFT code then relaxed all but the semiconductor's middle in r²SCAN (PAW, 480 eV). A barrier joins r²SCAN's Fermi level to the bulk's HSE06 band edges through the electrostatic potential in that middle, with spin–orbit coupling in the valence edge. It and the interface energy are means of the cell's two interfaces. The interface energy is against the bulk semiconductor and the strained contact, whose strain energy is the learned potential's, at the chemical potentials given, which are in the middle of any range that is left free, and against the pure element for any added atoms. That with no reservoir has each cell at the potentials that favour it least, of those that the two crystals allow. A relaxation has settled once its forces are under 0.12 eV/Å and the next step promises under 0.03 eV, or once they are under 0.35 eV/Å and two steps have gained under 0.03 eV.", "check_against_measurements": {"summary": "This method failed its comparison with measurements on such contacts. Against published hole barriers of 38 contacts on bare or terminated diamond, it was 0.62 eV off (root mean square), and 0.31 eV too high on average. The difference between two contacts or terminations was 0.66 eV off, which ties with the 0.67 eV of predicting none. Compounds and interface energies are unchecked. That comparison came before terminated faces were made to keep their order, and a rerun of most of those cases was no better. The calculated gap is 5.30 eV, against a measured 5.47 (as quoted by Baumann and Nemanich, Journal of Applied Physics 83, 2072, 1998). So these values are this method's, and aren't known to be a real contact's.", "properties": {}}, "known_limit": "Where our DFT code holds a lanthanide's 4f shell in the core, it uses pslibrary's PAW files with an added f projector. That projector was set by agreement with VASP, so a repeat in VASP isn't wholly independent.", "notes": ["with one cell, the barrier is that of the arrangement found, and another search could give a different one", "the interface energy includes the added atoms' binding, against their own gas or crystal, so it can be negative", "the 4f electrons of Er are held in the core, as for a trivalent atom", "every interface is clean and at 0 K; the search lets the outer 3 to 4 Å of each crystal mix, which for a reactive metal can take up most or all of the contact, as that may be only 11 Å thick", "the search is short and can miss the lowest arrangement, and the barriers have no image lowering or band bending", "the k-mesh is shifted to leave out the zone's centre, so states at a band's very edge aren't sampled; a negative barrier means that the Fermi level lies in the band, and its size is rough", "VASP supplied the band edges' small steps from the k-mesh to the true extrema, and the spin–orbit shift", "the learned potential was given Y in place of Er", "each face has one terminating atom for each of its outer atoms, and the search favoured arrangements that keep that layer on it under the contact"], "electron_barrier_eV": 4.49, "hole_barrier_eV": 0.8, "hse06_band_gap_eV": 5.3, "interface_energy_J_per_m2": -3.98, "interface_energy_with_no_reservoir_J_per_m2": -3.98, "values_are": "means over the cells", "cells_without_a_result": 0, "barrier_standard_error_eV": 0.52, "barrier_standard_error_is": "from the 0.52 eV by which such a contact's cells usually scatter", "chemical_potentials_against_the_elements_eV": {"C": 0.0, "Er": -0.9, "Si": -0.9}, "cells": [{"contact_face": "(010)", "contact_strains_percent": [4.9, -5.7], "area_angstrom2": 31.7, "formula": "C105Er12O10Si12", "electron_barrier_eV": 4.49, "hole_barrier_eV": 0.8, "interface_energy_J_per_m2": -3.98, "rough_electron_barriers_at_the_semiconductors_upper_and_lower_faces_from_the_field_in_its_middle_eV": [4.44, 4.55], "k_mesh": [6, 6, 1], "largest_force_eV_per_angstrom": 0.183, "relaxation_settled": true, "thickest_mixed_layer_angstrom": 0.0, "contact_atoms": 24, "contact_atoms_over_3.6_angstrom_from_the_semiconductors": 20, "structure_from_the_learned_potential": {"lattice_angstrom": [[2.518, 5.035, 0.0], [-5.035, 2.518, 0.0], [-2.207, 0.055, 37.943]], "species": ["Er", "Er", "Si", "Si", "Si", "Si", "Er", "Er", "O", "O", "O", "O", "O", "C", "C", "C", "C", "C", "C", "C", "C", "C", "C", "C", "C", "C", "C", "C", "C", "C", "C", "C", "C", "C", "C", "C", "C", "C", "C", "C", "C", "C", "C", "C", "C", "C", "C", "C", "C", "C", "C", "C", "C", "C", "C", "C", "C", "C", "C", "C", "C", "C", "C", "C", "C", "C", "C", "C", "C", "C", "C", "C", "C", "C", "C", "C", "C", "C", "C", "C", "C", "C", "C", "C", "C", "C", "C", "C", "C", "C", "C", "C", "C", "C", "C", "C", "C", "C", "C", "C", "C", "C", "C", "C", "C", "C", "C", "C", "C", "C", "C", "C", "C", "C", "C", "C", "C", "C", "O", "O", "O", "O", "O", "Er", "Er", "Si", "Si", "Si", "Si", "Er", "Er", "Er", "Er", "Si", "Si", "Si", "Si", "Er", "Er"], "cartesian_positions_angstrom": [[-0.597, 1.829, -14.081], [-1.842, 5.607, -14.076], [0.663, 4.334, -13.402], [-3.105, 3.096, -13.339], [-2.516, 7.52, -11.994], [-1.184, 3.716, -11.943], [-0.061, 6.282, -10.624], [-3.493, 5.054, -10.185], [-3.576, 2.924, -9.423], [1.128, 4.469, -9.27], [-1.505, 5.68, -9.09], [-1.253, 1.471, -8.745], [-1.194, 3.617, -8.695], [1.246, 5.15, -8.124], [-1.299, 4.889, -8.036], [-3.739, 3.076, -8.017], [-3.779, 4.644, -7.88], [-1.238, 2.542, -7.866], [-0.001, 0.048, -7.215], [-0.006, 5.058, -7.178], [-2.534, 4.962, -7.098], [-2.521, 2.583, -7.084], [0.037, 2.481, -7.052], [-2.508, 6.29, -6.307], [-0.037, 6.309, -6.26], [0.037, 3.784, -6.244], [-0.034, 1.24, -6.192], [-2.483, 3.769, -6.148], [1.275, 3.794, -5.366], [-1.27, 6.296, -5.365], [-1.277, 1.25, -5.336], [-1.23, 3.772, -5.316], [-3.78, 3.765, -5.314], [1.253, 5.033, -4.453], [1.259, 2.522, -4.456], [-1.254, 5.035, -4.453], [-3.78, 2.512, -4.449], [-1.254, 2.511, -4.442], [0.0, 5.036, -3.561], [-2.518, 2.518, -3.561], [-2.518, 5.036, -3.561], [0.0, 0.0, -3.561], [0.0, 2.518, -3.561], [0.0, 6.294, -2.67], [-2.518, 3.777, -2.67], [-2.518, 6.294, -2.67], [0.0, 1.259, -2.67], [0.0, 3.777, -2.67], [1.259, 3.777, -1.78], [-1.259, 1.259, -1.78], [-1.259, 3.777, -1.78], [-1.259, 6.294, -1.78], [-3.777, 3.777, -1.78], [1.259, 5.036, -0.89], [-1.259, 2.518, -0.89], [-1.259, 5.036, -0.89], [-3.777, 2.518, -0.89], [1.259, 2.518, -0.89], [-2.518, 5.036, 0.0], [0.0, 0.0, 0.0], [0.0, 2.518, 0.0], [0.0, 5.036, 0.0], [-2.518, 2.518, 0.0], [-2.518, 6.294, 0.89], [0.0, 1.259, 0.89], [0.0, 3.777, 0.89], [-2.518, 1.259, 0.89], [-2.518, 3.777, 0.89], [-1.259, 3.777, 1.78], [-1.259, 6.294, 1.78], [-3.777, 3.777, 1.78], [1.259, 3.777, 1.78], [-1.259, 1.259, 1.78], [-1.259, 5.036, 2.67], [-3.777, 2.518, 2.67], [1.259, 2.518, 2.67], [1.259, 5.036, 2.67], [-1.259, 2.518, 2.67], [0.0, 2.518, 3.561], [0.0, 5.036, 3.561], [-2.518, 2.518, 3.561], [-2.518, 5.036, 3.561], [0.0, 0.0, 3.561], [-2.519, 3.779, 4.45], [-0.003, 3.775, 4.444], [0.001, 6.293, 4.45], [0.0, 1.258, 4.446], [-2.516, 6.297, 4.451], [-3.777, 3.773, 5.338], [-1.257, 1.255, 5.336], [-1.257, 6.295, 5.344], [-1.259, 3.779, 5.338], [1.254, 3.77, 5.329], [1.255, 5.03, 6.215], [-1.263, 5.037, 6.234], [-3.785, 5.029, 6.224], [-1.267, 2.522, 6.223], [-3.772, 2.513, 6.235], [2.505, 5.017, 7.086], [-0.015, 2.527, 7.096], [0.004, 5.062, 7.118], [-2.525, 5.007, 7.118], [-2.507, 2.512, 7.153], [-0.016, 1.248, 7.935], [-2.54, 6.248, 7.97], [0.009, 3.835, 7.978], [-2.53, 3.745, 8.06], [-2.509, 1.275, 8.076], [-3.868, 3.757, 8.854], [1.258, 3.784, 8.868], [-1.333, 6.29, 8.91], [-1.206, 3.768, 8.942], [-1.173, 1.261, 8.955], [0.927, 2.508, 9.654], [-1.219, 5.039, 9.736], [-4.205, 2.514, 9.745], [-0.733, 2.532, 9.793], [1.674, 5.015, 9.8], [-3.454, 4.972, 10.821], [-0.989, 5.055, 10.925], [-3.719, 2.539, 10.978], [1.278, 5.003, 11.127], [-0.946, 2.574, 11.148], [-2.484, 1.612, 12.279], [0.827, 3.262, 12.502], [-1.613, 4.386, 13.991], [-0.19, 0.599, 14.035], [0.343, 5.04, 15.372], [-3.427, 3.764, 15.495], [-0.908, 2.519, 16.15], [-2.176, 6.282, 16.156], [-3.426, 3.77, 18.486], [0.346, 5.031, 18.468], [-2.172, 6.29, 19.226], [-0.908, 2.511, 19.222], [-2.798, 1.881, 20.78], [0.98, 3.149, 20.784], [-1.541, 4.398, 21.526], [-0.276, 0.63, 21.537]]}, "structure_relaxed_in_r2scan": {"lattice_angstrom": [[2.518, 5.035, 0.0], [-5.035, 2.518, 0.0], [-2.247, 0.108, 37.698]], "species": ["Er", "Er", "Si", "Si", "Si", "Si", "Er", "Er", "O", "O", "O", "O", "O", "C", "C", "C", "C", "C", "C", "C", "C", "C", "C", "C", "C", "C", "C", "C", "C", "C", "C", "C", "C", "C", "C", "C", "C", "C", "C", "C", "C", "C", "C", "C", "C", "C", "C", "C", "C", "C", "C", "C", "C", "C", "C", "C", "C", "C", "C", "C", "C", "C", "C", "C", "C", "C", "C", "C", "C", "C", "C", "C", "C", "C", "C", "C", "C", "C", "C", "C", "C", "C", "C", "C", "C", "C", "C", "C", "C", "C", "C", "C", "C", "C", "C", "C", "C", "C", "C", "C", "C", "C", "C", "C", "C", "C", "C", "C", "C", "C", "C", "C", "C", "C", "C", "C", "C", "C", "O", "O", "O", "O", "O", "Er", "Er", "Si", "Si", "Si", "Si", "Er", "Er", "Er", "Er", "Si", "Si", "Si", "Si", "Er", "Er"], "cartesian_positions_angstrom": [[-0.582, 1.841, -14.068], [-1.819, 5.597, -14.073], [0.672, 4.343, -13.338], [-3.076, 3.094, -13.316], [-2.478, 7.506, -11.998], [-1.184, 3.707, -11.916], [-0.058, 6.275, -10.521], [-3.504, 5.054, -10.115], [-3.569, 2.929, -9.431], [1.122, 4.5, -9.317], [-1.541, 5.679, -9.107], [-1.259, 1.48, -8.736], [-1.189, 3.628, -8.694], [1.238, 5.162, -8.134], [-1.305, 4.888, -8.035], [-3.737, 3.076, -8.015], [-3.782, 4.652, -7.878], [-1.238, 2.558, -7.858], [-0.0, 0.052, -7.231], [-0.012, 5.059, -7.192], [-2.525, 4.966, -7.096], [-2.524, 2.583, -7.089], [0.027, 2.482, -7.048], [-2.509, 6.297, -6.311], [-0.034, 6.308, -6.261], [0.032, 3.786, -6.242], [-0.037, 1.246, -6.19], [-2.489, 3.776, -6.154], [1.274, 3.795, -5.369], [-1.27, 6.297, -5.369], [-1.281, 1.252, -5.334], [-1.236, 3.777, -5.318], [-3.781, 3.764, -5.316], [1.254, 5.034, -4.452], [1.259, 2.521, -4.456], [-1.256, 5.039, -4.452], [-3.78, 2.514, -4.448], [-1.254, 2.515, -4.441], [0.0, 5.036, -3.561], [-2.518, 2.518, -3.561], [-2.518, 5.036, -3.561], [0.0, 0.0, -3.561], [0.0, 2.518, -3.561], [0.0, 6.294, -2.67], [-2.518, 3.777, -2.67], [-2.518, 6.294, -2.67], [0.0, 1.259, -2.67], [0.0, 3.777, -2.67], [1.259, 3.777, -1.78], [-1.259, 1.259, -1.78], [-1.259, 3.777, -1.78], [-1.259, 6.294, -1.78], [-3.777, 3.777, -1.78], [1.259, 5.036, -0.89], [-1.259, 2.518, -0.89], [-1.259, 5.036, -0.89], [-3.777, 2.518, -0.89], [1.259, 2.518, -0.89], [-2.518, 5.036, 0.0], [0.0, 0.0, 0.0], [0.0, 2.518, 0.0], [0.0, 5.036, 0.0], [-2.518, 2.518, 0.0], [-2.518, 6.294, 0.89], [0.0, 1.259, 0.89], [0.0, 3.777, 0.89], [-2.518, 1.259, 0.89], [-2.518, 3.777, 0.89], [-1.259, 3.777, 1.78], [-1.259, 6.294, 1.78], [-3.777, 3.777, 1.78], [1.259, 3.777, 1.78], [-1.259, 1.259, 1.78], [-1.259, 5.036, 2.67], [-3.777, 2.518, 2.67], [1.259, 2.518, 2.67], [1.259, 5.036, 2.67], [-1.259, 2.518, 2.67], [0.0, 2.518, 3.561], [0.0, 5.036, 3.561], [-2.518, 2.518, 3.561], [-2.518, 5.036, 3.561], [0.0, 0.0, 3.561], [-2.518, 3.778, 4.454], [-0.0, 3.774, 4.45], [0.003, 6.294, 4.45], [0.003, 1.258, 4.449], [-2.517, 6.296, 4.45], [-3.775, 3.773, 5.343], [-1.257, 1.264, 5.337], [-1.256, 6.296, 5.339], [-1.258, 3.782, 5.345], [1.258, 3.778, 5.336], [1.256, 5.041, 6.218], [-1.254, 5.043, 6.235], [-3.771, 5.031, 6.224], [-1.262, 2.526, 6.233], [-3.77, 2.51, 6.236], [2.509, 5.024, 7.09], [0.0, 2.534, 7.096], [0.007, 5.065, 7.131], [-2.513, 5.016, 7.124], [-2.508, 2.521, 7.159], [-0.003, 1.255, 7.938], [-2.532, 6.256, 7.977], [0.019, 3.835, 7.987], [-2.522, 3.755, 8.065], [-2.498, 1.284, 8.081], [-3.852, 3.763, 8.867], [1.268, 3.789, 8.884], [-1.321, 6.302, 8.914], [-1.201, 3.774, 8.954], [-1.165, 1.266, 8.96], [0.934, 2.51, 9.667], [-1.216, 5.049, 9.731], [-4.204, 2.521, 9.752], [-0.729, 2.534, 9.794], [1.674, 5.026, 9.796], [-3.473, 4.984, 10.855], [-0.979, 5.07, 10.924], [-3.736, 2.55, 10.999], [1.285, 5.023, 11.134], [-0.949, 2.58, 11.159], [-2.477, 1.583, 12.196], [0.781, 3.315, 12.456], [-1.606, 4.465, 13.971], [-0.251, 0.643, 14.045], [0.318, 5.083, 15.356], [-3.443, 3.828, 15.404], [-0.938, 2.582, 16.116], [-2.191, 6.331, 16.126], [-3.442, 3.829, 18.402], [0.323, 5.083, 18.398], [-2.192, 6.347, 19.103], [-0.931, 2.565, 19.092], [-2.816, 1.938, 20.66], [0.955, 3.201, 20.659], [-1.568, 4.456, 21.353], [-0.297, 0.682, 21.355]]}}], "run_times": ["structure search with the learned potential PET-MAD (139 atoms): 711 s on 16 vCPUs (Intel Xeon).", "r²SCAN relaxation in our DFT code (139 atoms): 164 s on 16 vCPUs (Intel Xeon).", "r²SCAN single point in our DFT code (139 atoms): 279 s on 16 vCPUs (AMD EPYC)."]}